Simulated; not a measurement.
{"formula": "AgCu2RuF8", "space_group": "P-1", "property": "altermagnetism and spin splitting", "method": {"name": "r²SCAN+U (U = 3 eV on Cu)", "program": "dft", "known_error": "Its classing of a given order agreed with a second analysis for all 137 antiferromagnets in our tests, so it is as sure as the calculated order and structure."}, "notes": ["These values belong to the calculated collinear order, which may well not be the real one, and another order would have others.", "In the calculated order, spins are opposed in all of the Cu–Cu pairs at 3.21 Å and in none of the Cu–Ru pairs at 3.51 Å. The real crystal's pattern can be another.", "The remaining notes are on the crystal's structure and ground state.", "r²SCAN+U can choose the wrong magnetic order, or give one to a crystal that really has none.", "Where Cu is beyond divalent, the gap and the moments can be false: r²SCAN with a U gave both to LaCuO₃, whose films are paramagnetic metals (Wang et al., arXiv:2504.07369, 2025)."], "caution": "The crystal's structure or ground state is in some doubt; see the notes after the results.", "values": {"is_altermagnet": false, "largest_spin_moment_within_a_sphere_μB": 0.74}, "structure": {"cell": {"a": 4.799, "b": 4.817, "c": 6.925, "alpha": 82.34, "beta": 81.55, "gamma": 85.4}, "sites": [["Ag", "1a", 0, 0, 0], ["Cu", "2i", 0.4723, 0.4798, 0.2353], ["Ru", "1b", 0, 0, 0.5], ["F", "2i", 0.2139, 0.8012, 0.7058], ["F", "2i", 0.2604, 0.8409, 0.2798], ["F", "2i", 0.2501, 0.3134, 0.4687], ["F", "2i", 0.3018, 0.3536, 0.989]], "relaxed_in": "r²SCAN+U (U = 3 eV on Cu)", "starting_structure": "a calculated one from the Alexandria database"}, "ground_state": {"method": "r²SCAN+U", "program": "dft", "energy_above_hull_meV_per_atom": 57, "magnetic_order": "antiferromagnetic", "kind_of_order_is_decided_in_this_method": false}, "notes_on_the_results": {"notes": ["It isn't an altermagnet, since a translation takes one spin's atoms to the other's, which makes the two spins' bands the same at every k-point. None of the orders that were searched is one.", "The remaining notes are on the crystal's structure and ground state.", "The magnetic order is undecided, since the lowest states are too close to rank with confidence.", "The gap depends on the order: in r²SCAN+U and on the same k-points, another state, with a net moment of 3.0 μB per formula unit, has a gap that is 0.08 eV narrower.", "The crystal has moments on Ru, which has no U, and in our tests on such compounds the gap in r²SCAN+U was typically a third of HSE06's.", "The ground state leaves out spin–orbit coupling, which is strong on Ru, and can change or remove the moments, and with them the order and any gap."]}}